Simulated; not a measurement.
{"formula": "La6IrPt3", "space_group": "P2_1/c", "property": "Bader charges", "method": {"name": "r²SCAN, with Bader's analysis of the density", "program": "our DFT code", "known_error": "In our tests on over 100 crystals, our DFT code's and VASP's mean charges of an element differed by 0.01 e in the median, and by about 0.3 e at most, in perchlorates, where our DFT code's match a calculation with all the electrons."}, "notes": ["Sites are numbered by element in the order of the structure's list, and are given only where an element's atoms differ by 0.05 e or more.", "A Bader charge is not an oxidation state: in a salt it's usually smaller, and in an alloy it also counts how the atoms share the space.", "Our own script averages the atoms' charges, and gives any maximum of the density on a bond between two like atoms of a non-metal or metalloid to those atoms.", "Electrons between the atoms, as in an electride, count as an atom's unless the density has a maximum there.", "The values leave out spin–orbit coupling."], "structure": {"cell": {"a": 7.162, "b": 7.742, "c": 12.848, "beta": 122.31}, "sites": [["La", "4e", 0.0828, 0.066, 0.2448], ["La", "4e", 0.2632, 0.6843, 0.0872], ["La", "4e", 0.3887, 0.1773, 0.0725], ["Ir", "2a", 0, 0, 0], ["Pt", "2d", 0.5, 0, 0.5], ["Pt", "4e", 0.3074, 0.1032, 0.7633]], "relaxed_in": "r²SCAN", "starting_structure": "a calculated one from the Alexandria database"}, "values": {"mean_charges_e": {"La": 1.32, "Ir": -2.05, "Pt": -1.96}, "charges_of_unlike_sites_e": {"Pt1": -1.9, "Pt2": -2.0}, "mean_basin_volumes_Å3": {"La": 26.1, "Ir": 34.1, "Pt": 36.8}}, "ground_state": {"method": "r²SCAN", "program": "our DFT code", "energy_above_hull_meV_per_atom": 31, "magnetic_order": "none"}, "run_times": {"this_property": ["Our DFT code, r²SCAN single point with Bader charges (20 atoms, 168 k-points): 86 s on 16 vCPUs (Intel Xeon)."]}}